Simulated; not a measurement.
{"formula": "Bi2Te3", "space_group": "C2/m", "property": "effective masses", "method": {"name": "r²SCAN+rVV10 without spin–orbit coupling or phonons, as the bare bands' conductivity masses, averaged over each edge's carriers at 300 K", "program": "The DFT code and BoltzTraP2 26.3.1", "known_error": "In our tests on two lead chalcogenides, of whose gaps spin–orbit coupling takes much, masses without it were about four times the measured ones or more."}, "notes": ["The layers lie in the bc plane.", "A carrier's mass is the harmonic mean over directions.", "The distance to the next band is the least at one k-point, among the states within 0.1 eV of the edge.", "Coordinates of k are in the reciprocal axes of the conventional cell.", "The remaining notes are on the crystal's structure and ground state.", "A crystal with this formula and space group has been made, but this one began from another, predicted structure, and needn't have the same arrangement of atoms.", "The ground state's two gaps alone don't show whether spin–orbit coupling has inverted the bands.", "Without spin–orbit coupling, the gap in r²SCAN+rVV10 of a compound of Pb, Bi or Po can be far wider than the real one, as it is in PbTe and Bi₂Te₃.", "With spin–orbit coupling a gap in r²SCAN+rVV10 is usually too narrow, unless the bands are inverted, so it needn't be nearer the real one than the gap without."], "caution": "Some of these results are doubtful; see the notes after them.", "structure": {"cell": {"a": 15.362, "b": 4.373, "c": 10.594, "beta": 95.57}, "sites": [["Bi", "4i", 0.1173, 0, 0.4621], ["Bi", "4i", 0.3076, 0, 0.8647], ["Te", "4i", 0.1213, 0, 0.9554], ["Te", "4i", 0.2795, 0, 0.3391], ["Te", "4i", 0.4715, 0, 0.7029]], "relaxed_in": "r²SCAN+rVV10", "starting_structure": "a calculated one from the Open Quantum Materials Database"}, "values": {"electron_mass_mₑ": 0.17, "electron_masses_by_direction_mₑ": {"at 7° from [10−1]": 0.06, "along b": 1.2, "at 14° from [101]": 1.4}, "electron_mass_within_layers_mₑ": 0.21, "electron_density_of_states_mass_mₑ": 0.46, "effective_density_of_conduction_states_at_300_K_per_cm3": 7.7e+18, "conduction_bottom_at": "zone-boundary point k = (1, 0, 0)", "distance_to_the_next_conduction_band_eV": 0.55, "hole_mass_mₑ": 0.39, "hole_masses_by_direction_mₑ": {"at 19° from a": 0.73, "across that direction": 0.31}, "hole_mass_within_layers_mₑ": 0.33, "hole_density_of_states_mass_mₑ": 0.71, "effective_density_of_valence_states_at_300_K_per_cm3": 1.5e+19, "valence_top_at": "near k = (0.39, 0, −0.41)", "distance_to_the_next_valence_band_eV": 0.13}, "measured": ["Measured on Bi2Te3 (tetradymite, R-3m): electron mass 0.58 m_e (density-of-states).", "Measured on Bi2Te3 (R-3m): electron mass 0.06 m_e (in the basal plane, cyclotron mass, B parallel to c).", "Measured on Bi2Te3 (R-3m): hole mass 0.21 m_e (300 K).", "Measured on Bi2Te3 (R-3m): hole mass 0.2 m_e (300 K)."], "ground_state": {"method": "r²SCAN+rVV10", "program": "dft", "energy_above_hull_meV_per_atom": 24, "magnetic_order": "none"}, "notes_on_the_results": {"notes": ["Spin–orbit coupling, which is left out, takes much of HSE06's gap, so the real masses may be far from these, and even several times lighter.", "Spin–orbit coupling may invert these bands, which would make these masses false.", "The remaining notes are on the crystal's structure and ground state.", "The crystal lies 24 meV per atom above another structure of this formula, a measured one (COD 9012064) in space group R-3m."]}, "run_times": {"this_property": ["r²SCAN+rVV10 single point with band energies, 6 runs (10 atoms, 81 k-points): from 9 s (bands at 43 k-points) to 24 s (bands at 320 k-points) on 16 vCPUs (AMD EPYC), summing to 98 s.", "r²SCAN+rVV10 single point with band energies (10 atoms, 81 k-points, bands at 1 k-point): 11 s on 4 vCPUs (AMD EPYC).", "BoltzTraP2, band interpolation and Boltzmann transport (10 atoms, 6 bands, 805 irreducible k-points): 31 s on 4 vCPUs (AMD EPYC).", "Together these used 29 vCPU-minutes."]}}